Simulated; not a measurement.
{"formula": "TbCr4Al8", "space_group": "I4/mmm", "property": "electric field gradients and quadrupole couplings", "method": {"name": "r²SCAN", "program": "our DFT code", "known_error": "In our tests on 74 crystals, none a known magnet or with a U, 83 quadrupole couplings lay typically 10% from the measured ones, but small ones can be far off, and in four salts with nearly degenerate d orbitals Fe's Mössbauer splittings were mostly 1.6 to 3 times too large."}, "notes": ["The gradients are for atoms at rest. Vzz is the tensor's principal value of largest size. A coupling is the size of eQVzz/h, for the isotope's tabulated quadrupole moment Q (Stone, IAEA, INDC(NDS)-0833, 2021). A site's number counts its element's sites in the structure's order.", "The gradients are those of the magnetic state, whose order, uneven filling of the orbitals or slight distortion can give a site a gradient or an asymmetry that the structure's symmetry forbids. Where it makes a site's atoms differ, the largest is given. An NQR line leaves out the hyperfine field of that order, which would split it.", "In our tests on five metals of lanthanides with 4f in the core, each relaxed in both codes, our DFT code's and VASP's gradients at atoms other than the lanthanide and Pt differed by up to a quarter, and small ones and their asymmetries by more.", "Any hyperfine field from the 4f moments of Tb is left out.", "The remaining notes are on the crystal's structure and ground state.", "Tb is calculated as trivalent, with its 4f electrons held in the core, so their moment and levels are left out. Its PAW file is pslibrary's, regenerated with an added f projector that was set by agreement with VASP.", "r²SCAN can give a metal moments that are too large, or that the real one lacks, and can choose the wrong order."], "caution": "Some of these results are doubtful; see the notes after them.", "values": {"sites": {"Tb": {"Vzz_1e21_V_per_m2": null}, "Cr": {"Vzz_1e21_V_per_m2": -3.17, "asymmetry": 0.27, "isotope": "53Cr", "quadrupole_coupling_size_MHz": 11.5, "highest_NQR_line_MHz": 5.81}, "Al1": {"Vzz_1e21_V_per_m2": 1.9, "asymmetry": 0.56, "Vzz_axis": "along c", "isotope": "27Al", "quadrupole_coupling_size_MHz": 6.72, "highest_NQR_line_MHz": 1.91}, "Al2": {"Vzz_1e21_V_per_m2": 2.8, "asymmetry": 0.72, "Vzz_axis": "at right angles to c", "isotope": "27Al", "quadrupole_coupling_size_MHz": 9.93, "highest_NQR_line_MHz": 2.75}}}, "structure": {"cell": {"a": 9.017, "c": 5.19}, "sites": [["Tb", "2a", 0, 0, 0], ["Cr", "8f", 0.25, 0.25, 0.25], ["Al", "8i", 0.3488, 0, 0], ["Al", "8j", 0.2745, 0.5, 0]], "relaxed_in": "r²SCAN", "starting_structure": "a calculated one from the Materials Project"}, "ground_state": {"method": "r²SCAN", "program": "our DFT code", "energy_above_hull_meV_per_atom": 0, "magnetic_order_without_4f_moments": "antiferromagnetic"}, "notes_on_the_results": {"notes": ["In 10²¹ V/m², Vzz comes out as +9.77 (asymmetry 0.00) at Tb. That isn't given as a value, since the 4f electrons are frozen as a round shell, which leaves out their own gradient.", "By Löwdin's projections, Al1's p orbital along the axis of Vzz holds 0.66 electrons, and the two across it 0.81 each on average; Al2's p orbital along the axis of Vzz holds 0.67 electrons, and the two across it 0.83 each on average. These counts move charge from anions to cations, so they compare only between sites with like neighbours, and to about 0.03 electron. In our tests an imbalance of under 0.2 electron followed the gradient poorly.", "At Cr, a coarser mesh of k-points may change the gradient by up to a quarter, or by 0.04 × 10²¹ V/m² where it is small."]}, "run_times": {"this_property": ["Our DFT code, r²SCAN single point with electric field gradients, 2 runs (26 atoms, spin-polarised): 18 s (128 k-points) and 24 s (250 k-points) on 16 vCPUs (AMD EPYC).", "Our DFT code, r²SCAN single point (26 atoms, 250 k-points, spin-polarised): 47 s on 16 vCPUs (AMD EPYC).", "Together these used 24 vCPU-minutes."]}}